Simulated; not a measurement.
{"formula": "Pb2NiPdO6", "space_group": "R3", "property": "altermagnetism and spin splitting", "method": {"name": "r²SCAN+U (U = 2.4 eV on Ni)", "program": "dft", "known_error": "Its classing of a given order agreed with a second analysis for all 137 antiferromagnets in our tests, so it is as sure as the calculated order and structure."}, "notes": ["The values leave out spin–orbit coupling.", "The remaining notes are on the crystal's structure and ground state.", "In our tests on oxides of divalent Mn or Ni, the gap in r²SCAN with a U was mostly too narrow, by up to 1.8 eV.", "r²SCAN+U can choose the wrong magnetic order, or give one to a crystal that really has none."], "structure": {"cell": {"a": 5.52, "c": 14.135}, "sites": [["Pb", "3a", 0, 0, 0], ["Pb", "3a", 0, 0, 0.4764], ["Ni", "3a", 0, 0, 0.2159], ["Pd", "3a", 0, 0, 0.7059], ["O", "9b", 0.0551, 0.7085, 0.2864], ["O", "9b", 0.0994, 0.3453, 0.7798]], "relaxed_in": "r²SCAN+U (U = 2.4 eV on Ni)", "starting_structure": "a calculated one from the Alexandria database"}, "values": {"is_altermagnet": false, "largest_spin_moment_within_a_sphere_μB": 1.65}, "ground_state": {"method": "r²SCAN+U", "program": "dft", "energy_above_hull_meV_per_atom": 84, "magnetic_order": "antiferromagnetic"}, "notes_on_the_results": {"notes": ["In the calculated order, spins are opposed in 2/3 of the Ni–Ni pairs at 5.52 Å and in 1/3 at 5.69 Å. The real crystal's pattern can be another.", "It isn't an altermagnet, since a translation takes one spin's atoms to the other's, which makes the two spins' bands the same at every k-point. None of the orders that were searched is one."]}}